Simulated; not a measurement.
{"formula": "TiAg4", "space_group": "I4/m", "property": "altermagnetism and spin splitting", "method": {"name": "r²SCAN", "program": "dft", "known_error": "Its classing of a given order agreed with a second analysis for all 137 antiferromagnets in our tests, so it is as sure as the calculated order and structure."}, "notes": ["The remaining notes are on the crystal's structure and ground state.", "r²SCAN can give a metal moments that are too large, or that the real one lacks, and can choose the wrong order."], "caution": "The crystal's structure or ground state is in some doubt; see the notes after the results.", "structure": {"cell": {"a": 6.495, "c": 4.03}, "sites": [["Ti", "2a", 0, 0, 0], ["Ag", "8h", 0.2021, 0.3973, 0]], "relaxed_in": "r²SCAN", "starting_structure": "a calculated one from the Open Quantum Materials Database"}, "values": {"is_altermagnet": false, "largest_spin_moment_within_a_sphere_μB": 1.01}, "ground_state": {"method": "r²SCAN", "program": "dft", "energy_above_hull_meV_per_atom": 72, "magnetic_order": "antiferromagnetic"}, "notes_on_the_results": {"notes": ["In the calculated order, spins are parallel out to 4.03 Å, and opposed in all of the Ti–Ti pairs at 5.02 Å and in none at 6.49 Å. The real crystal's pattern can be another.", "It isn't an altermagnet, since a translation takes one spin's atoms to the other's, which makes the two spins' bands the same at every k-point. None of the orders that were searched is one.", "The remaining notes are on the crystal's structure and ground state.", "Learned potentials relaxed some other structures of this formula and put them higher, and DFT didn't calculate them, so one may still be lower."]}}